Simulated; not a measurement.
{"formula": "CaCrIn5", "space_group": "P4/mmm", "property": "relaxed structure and formation energy", "method": {"name": "r²SCAN", "program": "dft", "known_error": "On magnetic metals in our tests, it missed measured formation enthalpies by 0.08 eV per atom and volumes by 2% on average. Its competing phases and elements may have used any of our builds. Put on one zero, their energies agreed within 0.13 meV per atom in nine of ten, but about one magnetic run in fifty ended in another state."}, "notes": ["A learned potential took the relaxation's first steps, and DFT finished it. No distortion of lower symmetry was looked for, except any that an order of spins or orbitals brings, so the crystal may be unstable against one.", "The hull is built from a list of measured and predicted phases of these elements, in the same method. Most of those were relaxed by a learned potential and then loosely by DFT, which in a few left the potential's cell as it was.", "In our tests the cohesive energies of 22 transition metals missed by 0.4 eV per atom on average, and a compound carries its elements' errors in proportion.", "The states at the Fermi level are averaged over about 0.1 eV.", "A label such as In1 counts that element's sites, in the structure's order.", "Our list of phases has no other structure of this formula, so none was compared.", "r²SCAN puts the magnetic metals Cr, Fe and Co too low in energy beside many of their compounds, so one that has been made can seem unstable, most of all where that element is among its competing phases. In our tests, the formation energies of CoSb, Co₂P, Zr₂Co, HfCo₂, FeGe, FeSi and Cr₃Si lay about 0.1 to 0.2 eV per atom above measured ones, but those of Pt's alloys with Cr or Fe (CrPt₃, FePt, FePt₃ and Fe₃Pt) lay about as far below.", "r²SCAN can give a metal moments that are too large, or that the real one lacks, and can choose the wrong order."], "values": {"formation_energy_eV_per_atom": -0.223, "energy_above_hull_meV_per_atom": 40, "cohesive_energy_eV_per_atom": 2.73, "band_gap_eV": 0.0, "states_at_fermi_level_per_eV_per_atom": 0.36, "unenhanced_sommerfeld_coefficient_mJ_per_K2_per_mol_of_atoms": 0.84, "density_g_per_cm3": 6.44, "volume_Å3_per_atom": 24.54, "magnetic_order": "ferromagnetic", "kind_of_order_is_decided_in_this_method": true, "net_moment_μB_per_formula_unit": 3.55, "dimensions_of_bonding": 3, "is_polar": false, "nearest_neighbours_Å": {"Cr–In": 2.84, "In–In": 3.08, "Ca–In": 3.27}, "neighbours": {"Ca": "12 In (8 at 3.27 and 4 at 3.37 Å)", "Cr": "8 In at 2.84 Å [cube]", "In1": "8 In at 3.27 Å and 4 Ca at 3.37 Å [cuboctahedron]", "In2": "2 Cr at 2.84 Å, 7 In (1 at 3.08, 2 at 3.27 and 4 at 3.37 Å) and 2 Ca at 3.27 Å"}, "shortest_distances_of_other_pairs_Å": {"Ca–Cr": 3.78}, "lowest_mixture_of_other_formulas": [{"formula": "CaIn2", "space_group": "P6_3/mmc", "share_of_atoms": 0.429, "formation_energy_eV_per_atom": -0.594, "structure_is_from": "the Materials Project"}, {"formula": "In", "space_group": "Cmce", "share_of_atoms": 0.429, "formation_energy_eV_per_atom": -0.019, "lies_below_the_elements_reference": true, "structure_is_by_analogy": true}, {"formula": "Cr", "share_of_atoms": 0.143}], "energy_above_that_mixture_meV_per_atom": 40}, "structure": {"cell": {"a": 4.769, "c": 7.553}, "sites": [["Ca", "1a", 0, 0, 0], ["Cr", "1b", 0, 0, 0.5], ["In", "1c", 0.5, 0.5, 0], ["In", "4i", 0, 0.5, 0.2962]], "relaxed_in": "r²SCAN", "before_relaxation": {"source": "a calculated one from the Alexandria database", "space_group": "P4/mmm", "cell": {"a": 4.735, "c": 7.707}, "sites": [["Ca", "1a", 0, 0, 0], ["Cr", "1b", 0, 0, 0.5], ["In", "1c", 0.5, 0.5, 0], ["In", "4i", 0, 0.5, 0.2989]]}}, "notes_on_the_results": {"notes": ["The formation energy is relative to fcc Ca, antiferromagnetic bcc Cr and tetragonal In."]}, "run_times": {"relaxation_and_ground_state": ["The learned potential PET-OMat, first guess at the structure, which DFT may not use (7 atoms): 10 s on 4 vCPUs (AMD EPYC).", "r²SCAN single point, 8 runs (spin-polarised): from 6 s (7 atoms, 75 k-points) to 29 s (7 atoms, 512 k-points) on 4 vCPUs, summing to 2.4 min.", "r²SCAN single point, 3 runs (spin-polarised): from 10 s (14 atoms, 128 k-points, light settings) to 20 s (28 atoms, 64 k-points, light settings) on 16 vCPUs (AMD EPYC), summing to 46 s.", "r²SCAN relaxation (7 atoms, 216 k-points, spin-polarised, 4 steps): 8 s on 16 vCPUs (AMD EPYC).", "r²SCAN single point with band energies (7 atoms, 512 k-points, bands at 144 k-points, spin-polarised): 15 s on 16 vCPUs (AMD EPYC).", "Together these used 29 vCPU-minutes."]}}